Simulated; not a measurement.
{"series": "Ions by the loss of OH2 from Al(OH2)X3, in the gas", "what_changes": "the ligand X", "about": "These values are gathered from the members' own records, and the series may have further members that aren't given here. A pair of members is compared in the methods that have both. The methods disagree on it if two put it in opposite orders, each by more than any stated margin, and it's otherwise too close to tell if one is within that margin. Signs are counted likewise. A percentage is null where the mean size is within the margin. Agreement between methods doesn't show that they're right.", "quantities": [{"quantity": "the threshold at 0 K of dissociative ionisation, in eV", "methods_and_checks": ["A threshold is the least energy that an electron has to bring for the parts at rest, with no barrier or resonance calculated, and a negative one means that the step gives out energy. Single points in PySCF, in a triple-zeta basis with diffuse functions (quadruple zeta for CCSD(T)), on ωB97X-D3(BJ) structures, with a shared spin–orbit shift and, unless the value is vertical, zero-point energy. A member may never have been made. Each ion has the lowest form that any start reached. Other isomers weren't searched for, and may lie lower. The check that follows covers only the members that are marked as within it. On 16 measured thresholds of dissociative ionisation (of halomethanes, three hydrides and three carbonyls), ωB97M-V is off by a mean of 0.25 eV (2.1%), which passes the limit of 3% that was set beforehand, as do its trends."], "members": [{"member": "e⁻ + AlH3(OH2) → AlH3⁺ + H2O + 2 e⁻ (X = H)", "ωB97M-V": 11.12, "PBE0-D3(BJ)": 10.98, "r²SCAN-D4": 10.97, "B2GP-PLYP-D3(BJ)": 11.05, "CCSD(T)": 11.21}, {"member": "e⁻ + AlMe3(OH2) → AlMe3⁺ + H2O + 2 e⁻ (X = Me)", "ωB97M-V": 9.55, "PBE0-D3(BJ)": 9.39, "r²SCAN-D4": 9.35, "B2GP-PLYP-D3(BJ)": 9.48, "CCSD(T)": 9.64}, {"member": "e⁻ + AlCl3(OH2) → AlCl3⁺ + H2O + 2 e⁻ (X = Cl)", "ωB97M-V": 12.51, "PBE0-D3(BJ)": 12.3, "r²SCAN-D4": 12.26, "B2GP-PLYP-D3(BJ)": 12.49, "CCSD(T)": 12.65}], "agreement": {"margin": 0.05, "all methods": {"on_each_member's_sign": {"agree": 3, "disagree": 0}, "on_each_pair's_order": {"agree": 3, "disagree": 0}}, "PBE0-D3(BJ) against ωB97M-V": {"on_each_member's_sign": {"agree": 3, "disagree": 0}, "on_each_pair's_order": {"agree": 3, "disagree": 0}, "mean_difference": -0.17, "mean_absolute_difference_as_percent_of_the_mean_size": 1.5, "mean_absolute_difference_in_changes_between_members_as_percent_of_their_mean_size": 2.4}, "r²SCAN-D4 against ωB97M-V": {"on_each_member's_sign": {"agree": 3, "disagree": 0}, "on_each_pair's_order": {"agree": 3, "disagree": 0}, "mean_difference": -0.2, "mean_absolute_difference_as_percent_of_the_mean_size": 1.8, "mean_absolute_difference_in_changes_between_members_as_percent_of_their_mean_size": 3.4}, "B2GP-PLYP-D3(BJ) against ωB97M-V": {"on_each_member's_sign": {"agree": 3, "disagree": 0}, "on_each_pair's_order": {"agree": 3, "disagree": 0}, "mean_difference": -0.0533, "mean_absolute_difference_as_percent_of_the_mean_size": 0.5, "mean_absolute_difference_in_changes_between_members_as_percent_of_their_mean_size": 1.7}, "CCSD(T) against ωB97M-V": {"on_each_member's_sign": {"agree": 3, "disagree": 0}, "on_each_pair's_order": {"agree": 3, "disagree": 0}, "mean_difference": 0.107, "mean_absolute_difference_as_percent_of_the_mean_size": 1.0, "mean_absolute_difference_in_changes_between_members_as_percent_of_their_mean_size": 1.7}}}, {"quantity": "the threshold at 0 K of dissociative attachment, with the electron on what remains, in eV", "methods_and_checks": ["A threshold is the least energy that an electron has to bring for the parts at rest, with no barrier or resonance calculated, and a negative one means that the step gives out energy. Single points in PySCF, in a triple-zeta basis with diffuse functions (quadruple zeta for CCSD(T)), on ωB97X-D3(BJ) structures, with a shared spin–orbit shift and, unless the value is vertical, zero-point energy. A member may never have been made. Each ion has the lowest form that any start reached. Other isomers weren't searched for, and may lie lower. Thresholds of attachment aren't checked against measurements."], "members": [{"member": "e⁻ + AlH3(OH2) → AlH3⁻ + H2O (X = H)", "ωB97M-V": 0.5, "PBE0-D3(BJ)": 0.27, "r²SCAN-D4": 0.24, "B2GP-PLYP-D3(BJ)": 0.46, "CCSD(T)": 0.38}, {"member": "e⁻ + AlMe3(OH2) → AlMe3⁻ + H2O (X = Me)", "ωB97M-V": 0.85, "PBE0-D3(BJ)": 0.64, "r²SCAN-D4": 0.63, "B2GP-PLYP-D3(BJ)": 0.76, "CCSD(T)": 0.69}, {"member": "e⁻ + AlCl3(OH2) → AlCl3⁻ + H2O (X = Cl)", "ωB97M-V": -0.12, "PBE0-D3(BJ)": -0.34, "r²SCAN-D4": -0.33, "B2GP-PLYP-D3(BJ)": -0.21, "CCSD(T)": -0.22}], "agreement": {"margin": 0.05, "all methods": {"on_each_member's_sign": {"agree": 3, "disagree": 0}, "on_each_pair's_order": {"agree": 3, "disagree": 0}}, "PBE0-D3(BJ) against ωB97M-V": {"on_each_member's_sign": {"agree": 3, "disagree": 0}, "on_each_pair's_order": {"agree": 3, "disagree": 0}, "mean_difference": -0.22, "mean_absolute_difference_as_percent_of_the_mean_size": 44.9, "mean_absolute_difference_in_changes_between_members_as_percent_of_their_mean_size": 2.1}, "r²SCAN-D4 against ωB97M-V": {"on_each_member's_sign": {"agree": 3, "disagree": 0}, "on_each_pair's_order": {"agree": 3, "disagree": 0}, "mean_difference": -0.23, "mean_absolute_difference_as_percent_of_the_mean_size": 46.9, "mean_absolute_difference_in_changes_between_members_as_percent_of_their_mean_size": 5.2}, "B2GP-PLYP-D3(BJ) against ωB97M-V": {"on_each_member's_sign": {"agree": 3, "disagree": 0}, "on_each_pair's_order": {"agree": 3, "disagree": 0}, "mean_difference": -0.0733, "mean_absolute_difference_as_percent_of_the_mean_size": 15.0, "mean_absolute_difference_in_changes_between_members_as_percent_of_their_mean_size": 5.2}, "CCSD(T) against ωB97M-V": {"on_each_member's_sign": {"agree": 3, "disagree": 0}, "on_each_pair's_order": {"agree": 3, "disagree": 0}, "mean_difference": -0.127, "mean_absolute_difference_as_percent_of_the_mean_size": 25.9, "mean_absolute_difference_in_changes_between_members_as_percent_of_their_mean_size": 6.2}}}]}